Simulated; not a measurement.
{"material": "Ag(111) on Pt-ended PtCoO₂(0001) (delafossite structure)", "family": "metal films on metallic oxides", "design": {"metal": "Ag(111)", "substrate": "PtCoO2(0001):Pt"}, "interface": "Ag(111) on Pt-ended PtCoO₂(0001) (delafossite structure)", "metal_structure": "fcc", "model": "A clean film on a clean face, at 0 K. It is strained to a common cell with at least six of its atoms to a layer, and never to a smaller one or a multiple of that, even where the two lattices match, so it usually meets the face at many different sites. The work of adhesion is the work to part them, or twice the metal's surface energy if that is less. The contact angle follows from it by the Young–Dupré equation.", "method": "r²SCAN+rVV10 with PAW at 450 eV, in the DFT code. The learned potential PET-MAD searched for the face's reconstruction and the film's placing, and DFT relaxed the lowest that it found, with the ceramic's lower half held and the film's outer layers rigid. There is no dipole correction. Each material's crystal and surface energy, and an insulator's band edges, were calculated once beforehand, and aren't among this design's timed runs.", "check_against_measurements": {"summary": "No measurement of wetting was found for these crystals, so the values are unchecked. On insulating oxides and halides, the same method's changes were 0.73 J/m² off, against 0.84 for predicting none.", "properties": {}}, "warnings": ["This face's ending names its highest atoms, or an ionic crystal's highest cation, which needn't make up its whole outer plane."], "caution": "Some of these results are doubtful; see the notes after them.", "work_of_adhesion_J_per_m2": 2.48, "work_to_part_J_per_m2": 3.75, "work_to_part_before_sides_relax_J_per_m2": 3.82, "work_to_part_by_PET_MAD_J_per_m2": 3.11, "contact_angle_degrees": 0, "metal_surface_energy_J_per_m2": 1.24, "ceramic_surface_energy_mean_of_both_faces_J_per_m2": 2.87, "first_layer_above_highest_ceramic_atom_angstrom": 2.39, "first_layer_to_nearest_ceramic_atom": {"Ag–Pt": {"least_angstrom": 2.61, "mean_angstrom": 2.68}, "Ag–O": {"least_angstrom": 4.67, "mean_angstrom": 4.68}, "Ag–Co": {"least_angstrom": 5.42, "mean_angstrom": 5.59}}, "in_the_top_angstrom_of_a_cell_of_the_bare_face": "1 Pt", "area_angstrom2": 47.9, "film_principal_strains": [-0.0244, -0.0244], "angle_as_laid_between_film_shortest_in_plane_bond_and_face_shortest_repeat_degrees": 21.8, "k_mesh": [4, 4, 1], "crystals": ["PtCoO₂ is indexed in R-3m, with a = 2.811 Å, c = 17.763 Å, as DFT relaxed it. It started from the Materials Project's entry mp-19210, which PET-MAD relaxed first."], "structure_relaxed_by_PET_MAD": {"cell_angstrom": [[-7.028, 2.435, 0.0], [-5.623, -4.869, 0.0], [0.0, 0.0, 30.624]], "elements": ["Pt", "Pt", "Pt", "Pt", "Pt", "Pt", "Pt", "O", "O", "O", "O", "O", "O", "O", "Co", "Co", "Co", "Co", "Co", "Co", "Co", "O", "O", "O", "O", "O", "O", "O", "Pt", "Pt", "Pt", "Pt", "Pt", "Pt", "Pt", "O", "O", "O", "O", "O", "O", "O", "Co", "Co", "Co", "Co", "Co", "Co", "Co", "O", "O", "O", "O", "O", "O", "O", "Ag", "Ag", "Ag", "Ag", "Ag", "Ag", "Ag", "Ag", "Ag", "Ag", "Ag", "Ag", "Ag", "Ag", "Ag", "Ag", "Ag", "Ag", "Ag", "Ag", "Ag", "Ag", "Ag", "Ag", "Ag", "Ag", "Ag", "Ag"], "positions_angstrom": [[-8.473, -3.248, 15.431], [-7.027, -0.846, 15.43], [-5.648, -3.246, 15.446], [-4.212, -0.806, 15.465], [-9.831, -0.786, 15.426], [-1.38, -0.831, 15.441], [-5.627, 1.647, 15.44], [-8.441, -3.245, 13.301], [-7.025, -0.816, 13.301], [-5.626, -3.244, 13.306], [-4.215, -0.807, 13.312], [-9.837, -0.802, 13.299], [-1.399, -0.81, 13.305], [-5.623, 1.63, 13.305], [-9.842, -2.43, 12.352], [-8.432, 0.003, 12.351], [-7.03, -2.434, 12.352], [-5.621, 0.002, 12.357], [-4.218, -2.43, 12.356], [-2.812, 0.001, 12.356], [-7.028, 2.438, 12.353], [-4.216, 0.814, 11.385], [-8.434, -1.621, 11.383], [-7.029, -4.057, 11.384], [-5.622, -1.62, 11.385], [-11.246, -1.617, 11.384], [-2.81, -1.62, 11.385], [-7.024, 0.814, 11.384], [-4.217, 0.812, 9.377], [-8.434, -1.623, 9.377], [-7.028, -4.058, 9.377], [-5.623, -1.623, 9.377], [-11.245, -1.623, 9.377], [-2.811, -1.623, 9.377], [-7.028, 0.812, 9.377], [-4.214, 0.808, 7.394], [-8.431, -1.626, 7.394], [-7.025, -4.061, 7.394], [-5.619, -1.626, 7.394], [-11.242, -1.626, 7.394], [-2.808, -1.626, 7.394], [-7.025, 0.808, 7.394], [-8.43, -3.25, 6.388], [-7.024, -0.816, 6.388], [-5.619, -3.25, 6.388], [-4.213, -0.816, 6.388], [-9.836, -0.816, 6.388], [-1.402, -0.816, 6.388], [-5.619, 1.619, 6.388], [-9.836, -2.439, 5.5], [-8.43, -0.004, 5.5], [-7.024, -2.439, 5.5], [-5.619, -0.004, 5.5], [-4.213, -2.439, 5.5], [-2.807, -0.004, 5.5], [-7.024, 2.431, 5.5], [-17.355, -1.644, 17.856], [-12.575, -2.341, 17.81], [-14.738, -0.563, 17.956], [-9.966, -1.33, 18.003], [-17.803, -4.403, 17.85], [-13.004, -5.078, 17.973], [-15.21, -3.394, 17.874], [-16.79, -3.144, 20.3], [-11.96, -3.825, 20.314], [-14.172, -2.109, 20.308], [-16.383, -0.371, 20.359], [-11.584, -1.054, 20.323], [-19.393, -4.181, 20.348], [-14.584, -4.876, 20.363], [-16.187, -4.65, 22.771], [-18.396, -2.911, 22.771], [-13.576, -3.607, 22.771], [-15.785, -1.868, 22.771], [-10.966, -2.563, 22.771], [-13.175, -0.824, 22.771], [-8.355, -1.52, 22.771], [-17.392, -1.636, 25.124], [-12.572, -2.332, 25.124], [-14.781, -0.592, 25.124], [-9.962, -1.288, 25.124], [-17.794, -4.418, 25.124], [-12.974, -5.114, 25.124], [-15.183, -3.375, 25.124]]}, "structure_relaxed_by_DFT": {"cell_angstrom": [[-7.028, 2.435, 0.0], [-5.623, -4.869, 0.0], [0.0, 0.0, 30.624]], "elements": ["Pt", "Pt", "Pt", "Pt", "Pt", "Pt", "Pt", "O", "O", "O", "O", "O", "O", "O", "Co", "Co", "Co", "Co", "Co", "Co", "Co", "O", "O", "O", "O", "O", "O", "O", "Pt", "Pt", "Pt", "Pt", "Pt", "Pt", "Pt", "O", "O", "O", "O", "O", "O", "O", "Co", "Co", "Co", "Co", "Co", "Co", "Co", "O", "O", "O", "O", "O", "O", "O", "Ag", "Ag", "Ag", "Ag", "Ag", "Ag", "Ag", "Ag", "Ag", "Ag", "Ag", "Ag", "Ag", "Ag", "Ag", "Ag", "Ag", "Ag", "Ag", "Ag", "Ag", "Ag", "Ag", "Ag", "Ag", "Ag", "Ag", "Ag"], "positions_angstrom": [[-8.492, -3.243, 15.421], [-7.009, -0.86, 15.42], [-5.645, -3.247, 15.44], [-4.204, -0.8, 15.463], [-9.821, -0.763, 15.413], [-1.365, -0.821, 15.44], [-5.634, 1.655, 15.435], [-8.442, -3.244, 13.304], [-7.025, -0.814, 13.303], [-5.626, -3.242, 13.311], [-4.216, -0.808, 13.318], [-9.839, -0.802, 13.3], [-1.402, -0.809, 13.31], [-5.624, 1.63, 13.31], [-9.842, -2.43, 12.349], [-8.432, 0.004, 12.35], [-7.03, -2.433, 12.35], [-5.621, 0.003, 12.355], [-4.219, -2.429, 12.354], [-2.812, 0.001, 12.354], [-7.029, 2.439, 12.35], [-4.218, 0.814, 11.379], [-8.435, -1.62, 11.377], [-7.031, -4.057, 11.378], [-5.624, -1.62, 11.379], [-11.248, -1.617, 11.378], [-2.812, -1.62, 11.379], [-7.026, 0.815, 11.378], [-4.217, 0.812, 9.377], [-8.434, -1.623, 9.377], [-7.028, -4.058, 9.377], [-5.623, -1.623, 9.377], [-11.245, -1.623, 9.377], [-2.811, -1.623, 9.377], [-7.028, 0.812, 9.377], [-4.214, 0.808, 7.394], [-8.431, -1.626, 7.394], [-7.025, -4.061, 7.394], [-5.619, -1.626, 7.394], [-11.242, -1.626, 7.394], [-2.808, -1.626, 7.394], [-7.025, 0.808, 7.394], [-8.43, -3.25, 6.388], [-7.024, -0.816, 6.388], [-5.619, -3.25, 6.388], [-4.213, -0.816, 6.388], [-9.836, -0.816, 6.388], [-1.402, -0.816, 6.388], [-5.619, 1.619, 6.388], [-9.836, -2.439, 5.5], [-8.43, -0.004, 5.5], [-7.024, -2.439, 5.5], [-5.619, -0.004, 5.5], [-4.213, -2.439, 5.5], [-2.807, -0.004, 5.5], [-7.024, 2.431, 5.5], [-17.347, -1.666, 17.805], [-12.579, -2.354, 17.765], [-14.72, -0.577, 17.908], [-9.973, -1.366, 17.95], [-17.813, -4.409, 17.813], [-13.019, -5.07, 17.923], [-15.233, -3.42, 17.828], [-16.79, -3.155, 20.226], [-11.958, -3.836, 20.235], [-14.172, -2.124, 20.232], [-16.382, -0.383, 20.277], [-11.583, -1.065, 20.244], [-19.393, -4.193, 20.269], [-14.584, -4.89, 20.283], [-16.188, -4.639, 22.641], [-18.397, -2.9, 22.641], [-13.577, -3.595, 22.641], [-15.786, -1.856, 22.641], [-10.967, -2.552, 22.641], [-13.176, -0.813, 22.641], [-8.356, -1.508, 22.641], [-17.393, -1.624, 24.994], [-12.573, -2.32, 24.994], [-14.782, -0.581, 24.994], [-9.963, -1.277, 24.994], [-17.794, -4.407, 24.994], [-12.975, -5.103, 24.994], [-15.184, -3.364, 24.994]]}, "work_of_adhesion_is_capped": "The calculated work to part is larger than the metal's own work of cohesion, so the work of adhesion is the latter. The work to part is the interface's, and a margin of under about 0.1 J/m² doesn't settle which would break first.", "notes_on_the_results": {"known_limit": "There is no Hubbard U, and no spin unless the metal is a magnet, so the oxide's metal ions at the cut face may be poorly described. "}, "run_times": ["search of a film's placings with PET-MAD (84 atoms): 35 s on 16 vCPUs (AMD EPYC).", "r²SCAN+rVV10 relaxation of a slab, 5 runs (28 to 84 atoms): 36 to 194 s each on 16 vCPUs (AMD EPYC)."]}